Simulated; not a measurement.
{"formula": "NaBi3O2(PO4)2", "space_group": "P1", "property": "refractive index and optical absorption", "method": {"name": "r²SCAN by independent particles, moved to HSE06's gap, without excitons, local fields, phonons or spin–orbit coupling", "program": "dft", "known_error": "In our tests on 54 crystals with direct gaps over 1.2 eV, it missed the refractive index measured below the gap by 3% on average, while Abbe numbers were about a quarter too high, and absorption near the edge was often only half the measured."}, "notes": ["If p, d or f levels of Bi form a band edge, spin–orbit coupling mixes them, which can brighten a weak or forbidden transition, though not one that parity forbids, and can shrink the spread between polarisations.", "The onsets share the error of HSE06's gap. In our tests on 56 compounds of Tl, Pb or Bi, HSE06 without spin–orbit coupling missed the measured gap by 0.5 eV on average, and was usually too wide.", "Coordinates of k are in the reciprocal axes of the conventional cell.", "The remaining notes are on the crystal's structure and ground state.", "With spin–orbit coupling a gap in r²SCAN is usually too narrow, so it needn't be nearer the real one than the gap without."], "caution": "Some of these results are doubtful; see the notes after them.", "values": {"refractive_index_at_long_wavelengths": 1.96, "electronic_permittivity": 3.84, "refractive_index_at_589_nm": 2.0, "refractive_index_at_589_nm_by_polarisation": {"at 53° from c": 1.98, "at 34° from b": 1.99, "nearly perpendicular to the bc plane": 2.04}, "birefringence_at_long_wavelengths": 0.048, "birefringence_at_589_nm": 0.053, "abbe_number": 31, "onset_of_direct_absorption_at_1_per_μm_eV": 4.73, "onset_above_band_gap_eV": 0.1, "onset_of_direct_absorption_at_10_per_μm_eV": 5.39, "direct_absorption_at_589_nm_per_μm": 0, "efficiency_of_an_ideal_solar_cell_0.5_μm_thick_by_direct_absorption_percent": 0.0}, "structure": {"cell": {"a": 5.614, "b": 6.704, "c": 6.942, "alpha": 107.2, "beta": 109.1, "gamma": 99.65}, "sites": [["Na", "1a", 0, 0, 0], ["Bi", "1a", 0.2211, 0.5581, 0.1049], ["Bi", "1a", 0.4517, 0.169, 0.7579], ["Bi", "1a", 0.7856, 0.3788, 0.3477], ["P", "1a", 0.4348, 0.6313, 0.6914], ["P", "1a", 0.8289, 0.9445, 0.4355], ["O", "1a", 0.0101, 0.9706, 0.6672], ["O", "1a", 0.2551, 0.4897, 0.7622], ["O", "1a", 0.254, 0.6014, 0.4545], ["O", "1a", 0.38, 0.2877, 0.0816], ["O", "1a", 0.5253, 0.8731, 0.8441], ["O", "1a", 0.5995, 0.0434, 0.4365], ["O", "1a", 0.6682, 0.5423, 0.6961], ["O", "1a", 0.7056, 0.6961, 0.2893], ["O", "1a", 0.8582, 0.3187, 0.0417], ["O", "1a", 0.9897, 0.0622, 0.3383]], "relaxed_in": "r²SCAN", "starting_structure": "a guess, made by putting other elements into another crystal's structure, and relaxing or resizing it with learned potentials"}, "ground_state": {"method": "r²SCAN", "program": "dft", "energy_above_hull_meV_per_atom": 0, "magnetic_order": "none"}, "notes_on_the_results": {"notes": ["Every transition is moved up by 0.78 eV, which makes the least direct gap 4.70 eV, as in HSE06. The band gap in HSE06 is 4.64 eV, and without phonons nothing is absorbed between the two.", "The transition across r²SCAN's least direct gap, at the zone-boundary point k = (0, 0.5, −0.5), is weak: its Kane energy 2|p|²/m is 0.78 eV, as a mean over polarisations. The first transition at that point whose mean Kane energy is 1 eV or more lies 1.49 eV higher.", "Some polarisation reaches 1 per μm at 4.70 eV, and at 5.03 eV all of them do, a spread of 0.33 eV. The first polarisation lies at 46° from c and the last at 40° from a, 89° apart.", "Up to 12 eV, the mean ε₂, smoothed by 0.1 eV, has a peak of 6.2 at 8.1 eV.", "Spin–orbit coupling, which is left out, narrows the least direct gap by 0.60 eV, and may move the onsets by as much.", "The remaining notes are on the crystal's structure and ground state.", "Without spin–orbit coupling, a wide gap in r²SCAN of an oxide of Bi is typically within about 10% of the measured edge of absorption."]}, "run_times": {"this_property": ["HSE06 single point with band energies (16 atoms, 36 k-points, bands at 7 k-points): 53 s on 16 vCPUs (Intel Xeon).", "r²SCAN single point with independent-particle optics (16 atoms, 80 k-points, 111 bands, k·p interpolation between the k-points): 56 s on 4 vCPUs (AMD EPYC).", "r²SCAN single point with independent-particle optics (16 atoms, 80 k-points, 1 k-point for the optics, 29 empty bands): 29 s on 4 vCPUs (AMD EPYC).", "Together these used 20 vCPU-minutes."]}}